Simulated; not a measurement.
{"formula": "Ca2Rh5ZnAs2", "space_group": "P4/mbm", "property": "Bader charges", "method": {"name": "r²SCAN, with Bader's analysis of the density", "program": "our DFT code", "known_error": "In our tests on over 100 crystals, our DFT code's and VASP's mean charges of an element differed by 0.01 e in the median, and by about 0.3 e at most, in perchlorates, where our DFT code's match a calculation with all the electrons."}, "notes": ["A Bader charge is not an oxidation state: in a salt it's usually smaller, and in an alloy it also counts how the atoms share the space.", "Our own script averages the atoms' charges, and gives any maximum of the density on a bond between two like atoms of a non-metal or metalloid to those atoms.", "Electrons between the atoms, as in an electride, count as an atom's unless the density has a maximum there."], "values": {"mean_charges_e": {"Ca": 1.35, "Rh": -0.51, "Zn": 0.23, "As": -0.19}, "mean_basin_volumes_Å3": {"Ca": 12.0, "Rh": 19.3, "Zn": 14.1, "As": 15.0}}, "structure": {"cell": {"a": 9.752, "c": 3.457}, "sites": [["Ca", "4g", 0.1717, 0.6717, 0], ["Rh", "2c", 0, 0.5, 0.5], ["Rh", "8j", 0.0673, 0.2056, 0.5], ["Zn", "2a", 0, 0, 0], ["As", "4g", 0.3712, 0.8712, 0]], "relaxed_in": "r²SCAN", "starting_structure": "a calculated one from the Alexandria database"}, "ground_state": {"method": "r²SCAN", "program": "our DFT code", "energy_above_hull_meV_per_atom": 71, "magnetic_order": "none"}, "run_times": {"this_property": ["Our DFT code, r²SCAN single point with Bader charges (20 atoms, 288 k-points): 33 s on 16 vCPUs (Intel Xeon)."]}}